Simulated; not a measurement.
{"series": "one dangling bond's passivants (at H106, a dangling bond on Ge, backed by two Si and one Ge) in a stack of SiO₂ on relaxed Si₀.₂₅Ge₀.₇₅(001), by the passivant", "what_changes": "the passivant", "about": "These values are gathered from the members' own records, and the series may have further members that aren't given here. A pair of members is compared in the methods that have both. The methods disagree on it if two put it in opposite orders, each by more than any stated margin, and it's otherwise too close to tell if one is within that margin. Signs are counted likewise. A percentage is null where the mean size is within the margin. Agreement between methods doesn't show that they're right.", "quantities": [{"quantity": "the binding energy against the free atoms or radicals, in eV, with the Fermi level at mid-gap in Si₀.₂₅Ge₀.₇₅", "methods_and_checks": ["Plane-wave PAW DFT, with waves that fade out about a cutoff of 510 eV and end at 561, the one k-point (¼, ¼, ¼) and 0.01 eV of Gaussian smearing. The meta-GGA r²SCAN and the screened hybrid HSE06 each relaxed all the atoms, at a fixed lattice. The learned potential PET-MAD proposed the forms. Each defect is in its lowest held charge, and a group such as OH is whole unless a note says otherwise. A layer's band edges are calculated apart, in the same functional on a k-mesh, and lined up by the potential at its inner atoms. They are the bulk material's, and lack a thin layer's confinement, though a monolayer's are those of the lone sheet. A crystal's have r²SCAN's shift from spin–orbit coupling, which nothing else has, and a glass's lie in the tails of its bands. Against 10 measured activation energies of H₂'s reaction with dangling bonds and of the H's loss, with zero-point terms, HSE06 was 0.35 eV off on average (16% of their size). That missed our marks, but beat predicting no change between like cases. The others' mean misses were: HISS 0.36 eV (17%), r²SCAN 0.39 eV (18%). At the Si and Ge of a channel, its barriers counted from H₂ in the gas were on average 0.33 eV too low (21%), and its energies to free an H atom 0.48 eV too high (18%). Some of the measured barriers count from H₂ dissolved in the oxide, which could move that first error by 0.1 eV (6%) either way. Those are all in Si, SiGe, SiC or SiO₂, and no other material's, passivant's or step's energy was checked. r²SCAN's anharmonic X–H stretches were on average 2.6% from 12 measured ones, some of them on free surfaces. That failed our check, as it did no better between like cases than predicting no change. Against 10 measured levels of dangling bonds at Si and SiC under SiO₂, HSE06 was 0.58 eV off on average (28% of the gap). That failed our check, as it did no better between like cases than predicting no change. On Si its +1/0 levels were on average 0.31 eV too low (28%), and its 0/−1 levels 0.13 eV too high (12%). On SiC those of a C adatom over a second-layer C, which may not be the measured centre, were 2.01 eV too high (62%). Against 46 measured levels of main-group defects in bulk crystals, placed in the middle of such stacks' channels, HSE06 gave a value for 43, and was 0.13 eV off on average (7% of the gap). That missed our marks, but beat predicting no change between like cases. Against 24 measured levels of transition metals placed likewise, HSE06 was 0.18 eV off on average (13% of the gap). That passed our check. Against 9 measured levels in insulators, which are less surely assigned, HSE06 gave a value for 7, and was 0.54 eV off on average (8% of the insulator's calculated gap), mostly too low. That missed our marks, but beat predicting no change between like cases. Against 36 measured valence offsets at insulators, HSE06 was 0.73 eV off on average (36% of their size), mostly too low. That missed our marks, but beat predicting no change between like cases. HSE06's isotropic hyperfine couplings were a median of 22% from 9 measured ones. That missed our marks, but beat predicting no change between like cases. For SiO₂ on relaxed Si₀.₂₅Ge₀.₇₅(001), the HSE06 barrier for electrons from Si₀.₂₅Ge₀.₇₅ into amorphous SiO₂, as a mean over its interfaces, is 0.81 eV (26%) under one laboratory's measurement. On SiO₂ on relaxed Si₀.₂₅Ge₀.₇₅(001): The alloy's order has two planes of pure Ge and two of half Ge in turn, which a trend with depth will follow."], "members": [{"member": "Cl", "note": "At mid-gap HSE06 has the charge −1 when bare, and 0 with the passivant. The stack was built round an H atom at this site, so a larger passivant may have less room than one that was there as the insulator grew.", "HSE06": 3.21, "HISS": 3.41, "r²SCAN": 3.35}, {"member": "F", "note": "At mid-gap HSE06 has the charge −1 when bare, and 0 with the passivant. The stack was built round an H atom at this site, so a larger passivant may have less room than one that was there as the insulator grew.", "HSE06": 4.66, "HISS": 4.88, "r²SCAN": 4.8}, {"member": "H", "note": "At mid-gap HSE06 has the charge −1 when bare, and 0 with the passivant.", "HSE06": 3.05, "HISS": 3.26, "r²SCAN": 3.07}, {"member": "OH", "note": "At mid-gap HSE06 has the charge −1 when bare, and 0 with the passivant. The stack was built round an H atom at this site, so a larger passivant may have less room than one that was there as the insulator grew. In HSE06 the passivant isn't only a cap, as it also bonds to other atoms: in charge +2 and +1, Si97. Such a charge's energies aren't those of one bond. With the passivant: In HSE06's charge +2 and +1 the defect's rebonding has left Ge100 short of a bond, about 5 Å away and 1.3 Å into the Si₀.₂₅Ge₀.₇₅ from interface 1, relaxed Si₀.₂₅Ge₀.₇₅(001) under SiO₂. In charge +1 an unpaired electron is centred there. A carrier on such an atom counts as staying at the defect, but the place given and the model of the images don't follow it there. ", "HSE06": 3.68, "HISS": 3.87, "r²SCAN": 3.77}], "agreement": {"margin": 0.05, "all methods": {"on_each_member's_sign": {"agree": 4, "disagree": 0}, "on_each_pair's_order": {"agree": 6, "disagree": 0}}, "HISS against HSE06": {"on_each_member's_sign": {"agree": 4, "disagree": 0}, "on_each_pair's_order": {"agree": 6, "disagree": 0}, "mean_difference": 0.205, "mean_absolute_difference_as_percent_of_the_mean_size": 5.6, "mean_absolute_difference_in_changes_between_members_as_percent_of_their_mean_size": 1.9}, "r²SCAN against HSE06": {"on_each_member's_sign": {"agree": 4, "disagree": 0}, "on_each_pair's_order": {"agree": 6, "disagree": 0}, "mean_difference": 0.0975, "mean_absolute_difference_as_percent_of_the_mean_size": 2.7, "mean_absolute_difference_in_changes_between_members_as_percent_of_their_mean_size": 7.7}}}, {"quantity": "the energy that passivation takes up, in eV, with atoms exchanged with their elements and the Fermi level at mid-gap in Si₀.₂₅Ge₀.₇₅", "methods_and_checks": ["Plane-wave PAW DFT, with waves that fade out about a cutoff of 510 eV and end at 561, the one k-point (¼, ¼, ¼) and 0.01 eV of Gaussian smearing. The meta-GGA r²SCAN and the screened hybrid HSE06 each relaxed all the atoms, at a fixed lattice. The learned potential PET-MAD proposed the forms. Each defect is in its lowest held charge, and a group such as OH is whole unless a note says otherwise. A layer's band edges are calculated apart, in the same functional on a k-mesh, and lined up by the potential at its inner atoms. They are the bulk material's, and lack a thin layer's confinement, though a monolayer's are those of the lone sheet. A crystal's have r²SCAN's shift from spin–orbit coupling, which nothing else has, and a glass's lie in the tails of its bands. Against 10 measured activation energies of H₂'s reaction with dangling bonds and of the H's loss, with zero-point terms, HSE06 was 0.35 eV off on average (16% of their size). That missed our marks, but beat predicting no change between like cases. The others' mean misses were: HISS 0.36 eV (17%), r²SCAN 0.39 eV (18%). At the Si and Ge of a channel, its barriers counted from H₂ in the gas were on average 0.33 eV too low (21%), and its energies to free an H atom 0.48 eV too high (18%). Some of the measured barriers count from H₂ dissolved in the oxide, which could move that first error by 0.1 eV (6%) either way. Those are all in Si, SiGe, SiC or SiO₂, and no other material's, passivant's or step's energy was checked. r²SCAN's anharmonic X–H stretches were on average 2.6% from 12 measured ones, some of them on free surfaces. That failed our check, as it did no better between like cases than predicting no change. Against 10 measured levels of dangling bonds at Si and SiC under SiO₂, HSE06 was 0.58 eV off on average (28% of the gap). That failed our check, as it did no better between like cases than predicting no change. On Si its +1/0 levels were on average 0.31 eV too low (28%), and its 0/−1 levels 0.13 eV too high (12%). On SiC those of a C adatom over a second-layer C, which may not be the measured centre, were 2.01 eV too high (62%). Against 46 measured levels of main-group defects in bulk crystals, placed in the middle of such stacks' channels, HSE06 gave a value for 43, and was 0.13 eV off on average (7% of the gap). That missed our marks, but beat predicting no change between like cases. Against 24 measured levels of transition metals placed likewise, HSE06 was 0.18 eV off on average (13% of the gap). That passed our check. Against 9 measured levels in insulators, which are less surely assigned, HSE06 gave a value for 7, and was 0.54 eV off on average (8% of the insulator's calculated gap), mostly too low. That missed our marks, but beat predicting no change between like cases. Against 36 measured valence offsets at insulators, HSE06 was 0.73 eV off on average (36% of their size), mostly too low. That missed our marks, but beat predicting no change between like cases. HSE06's isotropic hyperfine couplings were a median of 22% from 9 measured ones. That missed our marks, but beat predicting no change between like cases. For SiO₂ on relaxed Si₀.₂₅Ge₀.₇₅(001), the HSE06 barrier for electrons from Si₀.₂₅Ge₀.₇₅ into amorphous SiO₂, as a mean over its interfaces, is 0.81 eV (26%) under one laboratory's measurement. On SiO₂ on relaxed Si₀.₂₅Ge₀.₇₅(001): The alloy's order has two planes of pure Ge and two of half Ge in turn, which a trend with depth will follow."], "members": [{"member": "Cl", "note": "At mid-gap HSE06 has the charge −1 when bare, and 0 with the passivant. The stack was built round an H atom at this site, so a larger passivant may have less room than one that was there as the insulator grew.", "HSE06": -1.91, "HISS": -2.2, "r²SCAN": -2.05}, {"member": "F", "note": "At mid-gap HSE06 has the charge −1 when bare, and 0 with the passivant. The stack was built round an H atom at this site, so a larger passivant may have less room than one that was there as the insulator grew.", "HSE06": -3.88, "HISS": -4.23, "r²SCAN": -3.95}, {"member": "H", "note": "At mid-gap HSE06 has the charge −1 when bare, and 0 with the passivant.", "HSE06": -0.79, "HISS": -1.0, "r²SCAN": -0.73}, {"member": "N in place of the Ge", "note": "At mid-gap HSE06 has the charge −1 when bare, and 0 with the passivant.", "HSE06": -0.25, "HISS": -0.34, "r²SCAN": -0.3}, {"member": "OH", "note": "At mid-gap HSE06 has the charge −1 when bare, and 0 with the passivant. The stack was built round an H atom at this site, so a larger passivant may have less room than one that was there as the insulator grew. In HSE06 the passivant isn't only a cap, as it also bonds to other atoms: in charge +2 and +1, Si97. Such a charge's energies aren't those of one bond. With the passivant: In HSE06's charge +2 and +1 the defect's rebonding has left Ge100 short of a bond, about 5 Å away and 1.3 Å into the Si₀.₂₅Ge₀.₇₅ from interface 1, relaxed Si₀.₂₅Ge₀.₇₅(001) under SiO₂. In charge +1 an unpaired electron is centred there. A carrier on such an atom counts as staying at the defect, but the place given and the model of the images don't follow it there. ", "HSE06": -3.29, "HISS": -3.64, "r²SCAN": -3.32}], "agreement": {"margin": 0.05, "all methods": {"on_each_member's_sign": {"agree": 5, "disagree": 0}, "on_each_pair's_order": {"agree": 10, "disagree": 0}}, "HISS against HSE06": {"on_each_member's_sign": {"agree": 5, "disagree": 0}, "on_each_pair's_order": {"agree": 10, "disagree": 0}, "mean_difference": -0.258, "mean_absolute_difference_as_percent_of_the_mean_size": 12.7, "mean_absolute_difference_in_changes_between_members_as_percent_of_their_mean_size": 6.8}, "r²SCAN against HSE06": {"on_each_member's_sign": {"agree": 5, "disagree": 0}, "on_each_pair's_order": {"agree": 10, "disagree": 0}, "mean_difference": -0.046, "mean_absolute_difference_as_percent_of_the_mean_size": 3.5, "mean_absolute_difference_in_changes_between_members_as_percent_of_their_mean_size": 4.5}}}]}